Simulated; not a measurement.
{"formula": "PdCuAg", "space_group": "C2/m", "property": "orbital make-up of the electronic states", "method": {"name": "r²SCAN, with Löwdin's projections of the states", "program": "our DFT code", "known_error": "In our tests on 61 crystals, our DFT code and VASP agreed within 0.05 eV on a centre and 1 point on a share nine times in ten, but another choice of orbitals often changes a share by 10 to 60% of itself, and typically moves a centre by 0.1 eV, or by 0.3 for an early metal's d and 0.7 for a metal's p."}, "notes": ["Our DFT code projects the states on free atoms' orbitals, made orthogonal by Löwdin's method, and our own script averages over energy, so counts and shares are approximate.", "A shell's centre is the mean energy of the middle 80% of its filled states, over all its element's atoms, and its marks are the means around their 10% and 90% points. Its count includes its share of the bonds, so a formally empty shell has one too.", "Energies are from the Fermi level, and states are counted down to −12 eV. A shell may have gaps between its marks, so its centre is a mean and needn't be a level. Weight in a distant band can pull a mark far out, and the centre too.", "Densities of states are of both spins, and are converged to about 5%, except beside narrow peaks and in dips. Those at the Fermi level are averaged over about 0.1 eV, so beside a steep edge they take in its tail."], "caution": "Some of these results are doubtful; see the notes after them.", "structure": {"cell": {"a": 8.759, "b": 3.928, "c": 5.495, "beta": 112.31}, "sites": [["Pd", "4i", 0.0145, 0, 0.2667], ["Cu", "4i", 0.3424, 0, 0.4195], ["Ag", "4i", 0.3265, 0, 0.9042]], "relaxed_in": "r²SCAN", "starting_structure": "a calculated one from the Alexandria database"}, "values": {"filled_shells": {"Pd 4d": {"electrons_per_atom": 9.5, "centre_eV": -2.43, "lower_mark_eV": -4.7, "upper_mark_eV": -0.9}, "Cu 3d": {"electrons_per_atom": 9.8, "centre_eV": -2.3, "lower_mark_eV": -3.8, "upper_mark_eV": -1.2}, "Ag 4d": {"electrons_per_atom": 9.8, "centre_eV": -4.73, "lower_mark_eV": -5.8, "upper_mark_eV": -2.5}}, "states_at_the_fermi_level_per_eV_per_atom": 0.29, "mean_states_per_eV_per_atom_in_ranges_from_the_fermi_level": {"−1.5 to 0 eV": 1.27, "−0.3 to 0 eV": 0.3, "0 to 0.3 eV": 0.29, "0 to 1.5 eV": 0.27}, "shares_at_the_fermi_level_percent": {"Pd 4d": 30, "Cu 3d": 12, "Ag 4d": 6, "the rest": 51}, "states_at_the_fermi_level_per_eV_per_atom_of_its_element": {"Pd 4d": 0.27, "Cu 3d": 0.11, "Ag 4d": 0.05}}, "ground_state": {"method": "r²SCAN", "program": "our DFT code", "energy_above_hull_meV_per_atom": 63, "magnetic_order": "none"}, "notes_on_the_results": {"notes": ["Within 1.5 eV of the Fermi level the density of states, per eV and atom and averaged over about 0.1 eV, is highest (2.56) at −1.05 eV. Within 1.5 eV of the Fermi level it is lowest (0.24) at the upper end of that range.", "The rest of the states lies in shells that aren't named, such as most elements' outer s, or in no orbital, as between the atoms. At the Fermi level it is so large that the named shells are a poor description. Most metals' empty p shells aren't projected on, so their neighbours' counts and shares take in part of that weight."]}, "run_times": {"this_property": ["Our DFT code, r²SCAN single point with density of states (6 atoms, 700 k-points, 4,693-point k-mesh for the density of states): 61 s on 16 vCPUs (Intel Xeon)."]}}